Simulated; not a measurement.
{"formula": "RbK2H3", "space_group": "Immm", "property": "spin–orbit splittings at the band edges", "method": {"name": "r²SCAN with spin–orbit coupling", "program": "dft", "known_error": "In our tests on 11 semiconductors with no atom heavier than tellurium, r²SCAN's split-off energies were typically 5% under the measured ones (in Carrier and Wei, arXiv:cond-mat/0403409), while its gaps are usually too narrow, and its spin splittings have had only one test against measurement (Sakano et al., arXiv:1205.3005)."}, "notes": ["The bands, and so the gap, were made self-consistent with spin–orbit coupling, with no atom moved.", "The crystal has an inversion, which with time reversal keeps every level twofold, so no band's spins are split.", "Coordinates of k are in the reciprocal axes of the conventional cell.", "The remaining notes are on the crystal's structure and ground state.", "The gap in r²SCAN is typically 20 to 30% too narrow, by our tests."], "structure": {"cell": {"a": 4.074, "b": 5.795, "c": 12.265}, "sites": [["Rb", "2a", 0, 0, 0], ["K", "4i", 0, 0, 0.3324], ["H", "2d", 0.5, 0, 0.5], ["H", "4j", 0.5, 0, 0.1754]], "relaxed_in": "r²SCAN", "starting_structure": "a calculated one from the Alexandria database"}, "values": {"r²SCAN_gap_without_the_coupling_eV": 3.63, "r²SCAN_gap_with_the_coupling_eV": 3.63, "valence_top_at": "zone-boundary point k = (0, 0.5, 0.5)", "conduction_bottom_at": "zone-boundary point k = (0.5, 0.5, 0)", "valence_spin_splitting_meV": 0, "valence_spin_splitting_coefficient_α_eV_Å": 0, "conduction_spin_splitting_meV": 0, "conduction_spin_splitting_coefficient_α_eV_Å": 0}, "ground_state": {"method": "r²SCAN", "program": "dft", "energy_above_hull_meV_per_atom": 5, "magnetic_order": "none"}, "notes_on_the_results": {"notes": ["Without the coupling, neither edge is a threefold level that lies clear of the other bands, so no split-off energy is given."]}, "run_times": {"this_property": ["r²SCAN+SOC single point with band energies (6 atoms, 64 k-points, with a search for the band edges over many further k-points): 4 s on 16 vCPUs (AMD EPYC)."]}}